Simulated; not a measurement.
{"formula": "Sr4Nb2O9", "space_group": "P-1", "property": "effective masses", "method": {"name": "r²SCAN without spin–orbit coupling or phonons, as the bare bands' conductivity masses, averaged over each edge's carriers at 300 K", "program": "The DFT code and BoltzTraP2 26.3.1", "known_error": "We have no test on bands as narrow as its holes', whose masses depend strongly on the functional, and whose real carriers often hop as small polarons, while in our tests the electrons' masses of 12 semiconductors were 8% off HSE06's."}, "notes": ["A carrier's mass is the harmonic mean over directions.", "The distance to the next band is the least at one k-point, among the states within 0.1 eV of the edge.", "A density-of-states mass gives the effective density of states at 300 K, and can lie under the conductivity mass where a band isn't parabolic.", "Values are capped at 50 mₑ. A heavier mass is only rough, and the interpolation's noise can make it far too light.", "Coordinates of k are in the reciprocal axes of the conventional cell.", "The remaining notes are on the crystal's structure and ground state.", "The gap in r²SCAN is typically 20 to 30% too narrow, by our tests."], "caution": "The crystal's structure or ground state is in some doubt; see the notes after the results.", "structure": {"cell": {"a": 5.787, "b": 5.803, "c": 14.895, "alpha": 89.99, "beta": 88.73, "gamma": 60.2}, "sites": [["Sr", "2i", -0.0037, 0.0138, 0.236], ["Sr", "2i", 0.3173, 0.3407, 0.0782], ["Sr", "2i", 0.3346, 0.3187, 0.5717], ["Sr", "2i", 0.3422, 0.3409, 0.3345], ["Nb", "1a", 0, 0, 0], ["Nb", "1b", 0, 0, 0.5], ["Nb", "2i", 0.3501, 0.3228, 0.8354], ["O", "2i", 0.1049, 0.4698, 0.7443], ["O", "2i", 0.1167, 0.1923, 0.9124], ["O", "2i", 0.1322, 0.6834, 0.9153], ["O", "2i", 0.2046, 0.9279, 0.6169], ["O", "2i", 0.2343, 0.1197, 0.4436], ["O", "2i", 0.2493, 0.6413, 0.453], ["O", "2i", 0.3585, 0.8337, 0.0513], ["O", "2i", 0.4155, 0.5624, 0.2057], ["O", "2i", 0.4437, 0.0242, 0.2092]], "relaxed_in": "r²SCAN", "starting_structure": "a calculated one from the Alexandria database"}, "values": {"electron_mass_mₑ": 1.4, "electron_masses_by_direction_mₑ": {"along b": 0.54, "normal to the bc plane": 3.5, "along c": "over 50"}, "electron_density_of_states_mass_mₑ": 2.2, "effective_density_of_conduction_states_at_300_K_per_cm3": 8.4e+19, "conduction_bottom_at": "Γ", "distance_to_the_next_conduction_band_eV": 0.3, "hole_mass_mₑ": 20, "hole_masses_by_direction_mₑ": {"at 3° from the normal to the ac plane": 9.4, "at 3° from a": 22, "normal to the ab plane": "over 50"}, "hole_density_of_states_mass_mₑ": 11, "effective_density_of_valence_states_at_300_K_per_cm3": 9.7e+20, "valence_top_at": "zone-boundary point k = (0.5, 0, 0)", "distance_to_the_next_valence_band_eV": 0.02}, "ground_state": {"method": "r²SCAN", "program": "dft", "energy_above_hull_meV_per_atom": 29, "magnetic_order": "none"}, "notes_on_the_results": {"notes": ["Electrons, whose edge lies at Γ: 0.54 mₑ along b, 3.48 normal to the bc plane and 660 along c, with a harmonic mean of 1.40. Their density-of-states mass, with all bands and valleys, is 2.23 mₑ. At the edge's own wavevector, the next band lies 0.39 eV higher. Among the states within 0.1 eV of the edge, that vertical distance falls to about 0.30 eV.", "Holes, whose edge lies at the zone-boundary point k = (0.5, 0, 0): 9.37 mₑ at 3° from the normal to the ac plane, 22.5 at 3° from a and 1500 normal to the ab plane, with a harmonic mean of 19.7. Their density-of-states mass, with all bands and valleys, is 11.4 mₑ. At the edge's own wavevector, the next band lies 0.15 eV lower. Among the states within 0.1 eV of the edge, that vertical distance falls to about 0.02 eV.", "The remaining notes are on the crystal's structure and ground state.", "The crystal lies 29 meV per atom above another structure of this formula, one from the Materials Project in space group P6_3/m."]}, "run_times": {"this_property": ["r²SCAN single point with band energies, 5 runs (30 atoms, 24 k-points): from 31 s (bands at 71 k-points) to 75 s (bands at 320 k-points) on 16 vCPUs (AMD EPYC), summing to 4.7 min.", "BoltzTraP2, band interpolation and Boltzmann transport (30 atoms, 8 bands, 586 irreducible k-points): 9 s on 4 vCPUs (AMD EPYC).", "Together these used 75 vCPU-minutes."]}}